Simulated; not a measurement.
{"formula": "CuGaO2", "space_group": "R-3m", "property": "shifts of the vibrations at Γ with pressure", "method": {"name": "harmonic modes at Γ, from force constants by perturbation theory in r²SCAN, in cells with 2% less and more volume, with the shape and atoms relaxed", "program": "The DFT code, with our own scripts for the modes and their slopes", "known_error": "In our tests on 14 insulators without moments, half of 62 measured slopes, all under 10 cm⁻¹ per GPa, were met within 0.4, and nine in ten within 1.1."}, "notes": ["A Grüneisen parameter is −d ln ν/d ln V, and a slope is that times the frequency over the bulk modulus, both at zero pressure and 0 K.", "In our tests, two codes' Grüneisen parameters differed by up to 0.15 for lines above 170 cm⁻¹, and mostly by up to 0.4 for those from 90 to 150, and none under 90 was compared. For a line near 90 cm⁻¹ that pressure softens fast, they were −5.9 and −4.4.", "Polar modes are taken at their transverse frequencies.", "The remaining notes are on the crystal's structure and ground state.", "r²SCAN puts Cu's and Ag's filled d levels too high, so such a compound's gap is typically 0.8 to 1.5 eV too narrow, and can close."], "values": {"highest_mode_slope_cm-1_per_GPa": 5.1, "highest_mode_gruneisen_parameter": 1.18, "least_gruneisen_parameter_of_modes_from_50_cm-1": -0.1, "modes": [{"frequency_cm-1": 133, "symmetry": "Eu", "allowed_in": "infrared", "gruneisen_parameter": -0.1, "slope_cm-1_per_GPa": -0.1, "kinetic_energy_and_motion": "Cu 60%, Ga 35%"}, {"frequency_cm-1": 349, "symmetry": "A2u", "allowed_in": "infrared", "gruneisen_parameter": 1.15, "slope_cm-1_per_GPa": 2.4, "kinetic_energy_and_motion": "Ga 52%, Cu 47%"}, {"frequency_cm-1": 371, "symmetry": "Eg", "allowed_in": "Raman", "gruneisen_parameter": 1.21, "slope_cm-1_per_GPa": 2.7, "kinetic_energy_and_motion": "O 100%"}, {"frequency_cm-1": 388, "symmetry": "Eu", "allowed_in": "infrared", "gruneisen_parameter": 1.75, "slope_cm-1_per_GPa": 4.1, "kinetic_energy_and_motion": "O 76%, Ga 23%"}, {"frequency_cm-1": 622, "symmetry": "A2u", "allowed_in": "infrared", "gruneisen_parameter": 1.51, "slope_cm-1_per_GPa": 5.6, "kinetic_energy_and_motion": "O 80%; stretches Cu–O"}, {"frequency_cm-1": 726, "symmetry": "A1g", "allowed_in": "Raman", "gruneisen_parameter": 1.18, "slope_cm-1_per_GPa": 5.1, "kinetic_energy_and_motion": "O 100%; stretches Cu–O"}], "bulk_modulus_GPa": 167, "percent_change_of_axes_for_1_percent_of_volume": {"a": 0.43, "c": 0.15}}, "measured": ["The measured highest Raman-active phonon that isn't an LO mode is 729 cm⁻¹, by Raman scattering (quoted by Salke et al., Vibrational Spectroscopy, 2015).", "A measured frequency includes anharmonicity, which a harmonic one leaves out, and a mode that the measurement doesn't see can lie higher.", "Measured: bulk modulus 202 GPa (delafossite, powder)."], "structure": {"cell": {"a": 2.966, "c": 17.148}, "sites": [["Cu", "3a", 0, 0, 0], ["Ga", "3b", 0, 0, 0.5], ["O", "6c", 0, 0, 0.1079]], "relaxed_in": "r²SCAN", "starting_structure": "a calculated one from the Materials Project"}, "ground_state": {"method": "r²SCAN", "program": "dft", "energy_above_hull_meV_per_atom": 0, "magnetic_order": "none"}, "notes_on_the_results": {"notes": ["A separate calculation of its harmonic spectrum, by frozen waves, found no imaginary mode at its own wavevectors."]}, "run_times": {"this_property": ["r²SCAN relaxation in a fixed cell, 5 runs (4 atoms, 1,323 k-points): from 4 s (1 step) to 26 s (3 steps) on 4 vCPUs, summing to 74 s.", "r²SCAN DFPT Γ-point phonons with their ground state, 3 runs (4 atoms, 432 k-points): 2.4 min each on 4 vCPUs (AMD EPYC), summing to 7.2 min.", "Together these used 34 vCPU-minutes."]}}